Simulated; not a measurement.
{"formula": "SrLaIn", "space_group": "P3m1", "property": "electric field gradients and quadrupole couplings", "method": {"name": "r²SCAN", "program": "dft", "known_error": "In our tests on 74 crystals, 83 quadrupole couplings of various elements lay typically 10% from the measured ones, and within 25% four times in five, though small ones can be far off."}, "notes": ["The gradients are for atoms at rest. Vzz is the tensor's principal value of largest size. A coupling is the size of eQVzz/h, for the isotope's tabulated quadrupole moment Q (Stone, IAEA, INDC(NDS)-0833, 2021). A site's number counts its element's sites in the structure's order.", "Spin–orbit coupling is left out, which can move the gradients at and beside In. In our tests it moved some heavy elements' by next to nothing, and Bi's in Bi₂Se₃ by over half."], "caution": "The crystal's structure or ground state is in some doubt; see the notes after the results.", "values": {"sites": {"Sr1": {"Vzz_1e21_V_per_m2": -2.22, "asymmetry": 0.0, "isotope": "87Sr", "quadrupole_coupling_size_MHz": 16.3, "highest_NQR_line_MHz": 2.72}, "Sr2": {"Vzz_1e21_V_per_m2": 2.1, "asymmetry": 0.0, "isotope": "87Sr", "quadrupole_coupling_size_MHz": 15.5, "highest_NQR_line_MHz": 2.59}, "La1": {"Vzz_1e21_V_per_m2": -1.0, "asymmetry": 0.0, "isotope": "139La", "quadrupole_coupling_size_MHz": 4.98, "highest_NQR_line_MHz": 1.07}, "La2": {"Vzz_1e21_V_per_m2": -3.26, "asymmetry": 0.0, "isotope": "139La", "quadrupole_coupling_size_MHz": 16.2, "highest_NQR_line_MHz": 3.47}, "In1": {"Vzz_1e21_V_per_m2": 3.98, "asymmetry": 0.0, "Vzz_axis": "along c", "isotope": "115In", "quadrupole_coupling_size_MHz": 74.4, "highest_NQR_line_MHz": 12.4}, "In2": {"Vzz_1e21_V_per_m2": 2.68, "asymmetry": 0.0, "Vzz_axis": "along c (towards a neighbouring La)", "isotope": "115In", "quadrupole_coupling_size_MHz": 50.0, "highest_NQR_line_MHz": 8.33}}}, "structure": {"cell": {"a": 5.659, "c": 7.671}, "sites": [["Sr", "1a", 0, 0, 0], ["Sr", "1b", "1/3", "2/3", 0.245], ["La", "1a", 0, 0, 0.5026], ["La", "1c", "2/3", "1/3", 0.7292], ["In", "1b", "1/3", "2/3", 0.7481], ["In", "1c", "2/3", "1/3", 0.2786]], "relaxed_in": "r²SCAN", "starting_structure": "a calculated one from the Alexandria database"}, "ground_state": {"method": "r²SCAN", "program": "dft", "energy_above_hull_meV_per_atom": 73, "magnetic_order": "none"}, "notes_on_the_results": {"notes": ["By Löwdin's projections, In1's p orbital along the axis of Vzz holds 0.84 electrons, and the two across it 0.82 each on average; In2's p orbital along the axis of Vzz holds 0.83 electrons, and the two across it 0.88 each on average. These counts move charge from anions to cations, so they compare only between sites with like neighbours, and to about 0.03 electron. In our tests an imbalance of under 0.2 electron followed the gradient poorly.", "At Sr1, Sr2, La1 and La2, a coarser mesh of k-points may change the gradient by up to a quarter, or by 0.04 × 10²¹ V/m² where it is small.", "The remaining notes are on the crystal's structure and ground state.", "The crystal lies 73 meV per atom above another structure of this formula, one from OQMD in space group Pnma."]}, "run_times": {"this_property": ["r²SCAN single point with electric field gradients (6 atoms, 2,304 k-points): 21 s on 16 vCPUs (Intel Xeon).", "r²SCAN single point with electric field gradients (6 atoms, 972 k-points): 46 s on 4 vCPUs (Intel Xeon).", "r²SCAN single point (6 atoms, 525 k-points): 71 s on 4 vCPUs (Intel Xeon).", "Together these used 13 vCPU-minutes."]}}